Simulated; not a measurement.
{"formula": "Ta2GeC", "space_group": "P6_3/mmc", "property": "plasma frequency and Fermi velocity", "method": {"name": "r²SCAN", "program": "The DFT code and BoltzTraP2 26.3.1", "known_error": "In our tests on 28 metals, its plasma frequencies missed the measured ones by 13% in the median and were mostly too high, most of all in the magnets Fe and FeSn, at 1.7 and 2.6 times the measured."}, "notes": ["BoltzTraP2 interpolated the bands from 176 irreducible k-points. The sums over the Fermi surface are at 300 K, without spin–orbit coupling. The plasma frequency is Drude's, unscreened. All electrons are taken to have one mean free path λ, which isn't calculated. Correlations that make electrons heavier are left out."], "values": {"plasma_frequency_eV": 4.78, "rms_fermi_velocity_1e5_m_per_s": 6.55, "resistivity_times_mean_free_path_1e-16_ohm_m2": 15.2, "lowest_plasma_frequency_eV": 4.53, "highest_plasma_frequency_eV": 5.24, "resistivity_times_mean_free_path_along_best_axis_1e-16_ohm_m2": 12.9, "resistivity_times_mean_free_path_along_worst_axis_1e-16_ohm_m2": 16.7}, "structure": {"cell": {"a": 3.257, "c": 12.316}, "sites": [["Ta", "4f", "1/3", "2/3", 0.5937], ["Ge", "2c", "1/3", "2/3", 0.25], ["C", "2a", 0, 0, 0]], "relaxed_in": "r²SCAN", "starting_structure": "a calculated one, made by putting other elements into a structure from the Materials Project or the Crystallography Open Database and relaxing it with the learned potential PET-OMat"}, "ground_state": {"method": "r²SCAN", "program": "dft", "energy_above_hull_meV_per_atom": 1, "magnetic_order": "none"}, "notes_on_the_results": {"notes": ["The plasma frequency is 4.53 eV in the ab plane and 5.24 along c, with a root mean square of 4.78. On their own k-mesh, these sums have 0.29 states per eV and atom at the Fermi level.", "The resistivity times λ is 16.7 × 10⁻¹⁶ Ω m² in the ab plane and 12.9 along c, with a harmonic mean of 15.2."]}, "run_times": {"this_property": ["r²SCAN single point with band energies, 2 runs (8 atoms, 576 k-points): 14 s (bands at 72 k-points) and 15 s (bands at 176 k-points) on 4 vCPUs (AMD EPYC).", "r²SCAN single point with band energies (8 atoms, 576 k-points, bands at 320 k-points): 12 s on 16 vCPUs (AMD EPYC).", "BoltzTraP2, band interpolation and Boltzmann transport, 2 runs (8 atoms, 6 bands): 7 s (72 irreducible k-points) and 11 s (176 irreducible k-points) on 4 vCPUs (AMD EPYC).", "Together these used 6.3 vCPU-minutes."]}}